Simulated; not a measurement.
{"formula": "TaNi5Zn4", "space_group": "P4/mmm", "property": "Bader charges", "method": {"name": "r²SCAN, with Bader's analysis of the density", "program": "our DFT code", "known_error": "In our tests on over 100 crystals, our DFT code's and VASP's mean charges of an element differed by 0.01 e in the median, and by about 0.3 e at most, in perchlorates, where our DFT code's match a calculation with all the electrons."}, "notes": ["Sites are numbered by element in the order of the structure's list, and are given only where an element's atoms differ by 0.05 e or more.", "A Bader charge is not an oxidation state: in a salt it's usually smaller, and in an alloy it also counts how the atoms share the space.", "Our own script averages the atoms' charges, and gives any maximum of the density on a bond between two like atoms of a non-metal or metalloid to those atoms.", "Electrons between the atoms, as in an electride, count as an atom's unless the density has a maximum there.", "The values leave out spin–orbit coupling."], "values": {"mean_charges_e": {"Ta": 0.87, "Ni": -0.35, "Zn": 0.22}, "charges_of_unlike_sites_e": {"Ni1": -0.23, "Ni2": -0.53, "Ni3": -0.23}, "mean_basin_volumes_Å3": {"Ta": 14.0, "Ni": 12.4, "Zn": 11.2}}, "structure": {"cell": {"a": 2.734, "c": 16.147}, "sites": [["Ta", "1a", 0, 0, 0], ["Ni", "1d", 0.5, 0.5, 0.5], ["Ni", "2h", 0.5, 0.5, 0.114], ["Ni", "2h", 0.5, 0.5, 0.3072], ["Zn", "2g", 0, 0, 0.2113], ["Zn", "2g", 0, 0, 0.4039]], "relaxed_in": "r²SCAN", "starting_structure": "a calculated one from the Alexandria database"}, "ground_state": {"method": "r²SCAN", "program": "our DFT code", "energy_above_hull_meV_per_atom": 34, "magnetic_order": "none"}, "run_times": {"this_property": ["Our DFT code, r²SCAN single point with Bader charges (10 atoms, 676 k-points): 37 s on 4 vCPUs (AMD EPYC)."]}}